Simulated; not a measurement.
{"formula": "CaGdAlO4", "space_group": "I4mm", "property": "altermagnetism and spin splitting", "method": {"name": "r²SCAN", "program": "dft", "known_error": "Its classing of a given order agreed with a second analysis for all 137 antiferromagnets in our tests, so it is as sure as the calculated order and structure."}, "notes": ["In the calculated order, spins are opposed in all of the Gd–Gd pairs at 3.65 Å and in none at 5.17 Å. The real crystal's pattern can be another.", "The remaining notes are on the crystal's structure and ground state.", "The gap in r²SCAN is typically 20 to 30% too narrow, by our tests.", "r²SCAN can choose the wrong magnetic order, or give one to a crystal that really has none."], "values": {"is_altermagnet": false, "largest_spin_moment_within_a_sphere_μB": 6.85}, "structure": {"cell": {"a": 3.654, "c": 11.917}, "sites": [["Ca", "2a", 0, 0, 0], ["Gd", "2a", 0, 0, 0.2848], ["Al", "2a", 0, 0, 0.6364], ["O", "2a", 0, 0, 0.4748], ["O", "2a", 0, 0, 0.8104], ["O", "4b", 0, 0.5, 0.1471]], "relaxed_in": "r²SCAN", "starting_structure": "a calculated one from the Materials Project"}, "ground_state": {"method": "r²SCAN", "program": "dft", "energy_above_hull_meV_per_atom": 5, "magnetic_order": "antiferromagnetic"}, "notes_on_the_results": {"notes": ["It isn't an altermagnet, since a translation takes one spin's atoms to the other's, which makes the two spins' bands the same at every k-point. None of the orders that were searched is one."]}}